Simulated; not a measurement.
{"formula": "BaSrCe2O6", "space_group": "P2_1/m", "property": "electric field gradients and quadrupole couplings", "method": {"name": "r²SCAN", "program": "dft", "known_error": "In our tests on 74 crystals, 83 quadrupole couplings of various elements lay typically 10% from the measured ones, and within 25% four times in five, though small ones can be far off."}, "notes": ["The gradients are for atoms at rest. Vzz is the tensor's principal value of largest size. A coupling is the size of eQVzz/h, for the isotope's tabulated quadrupole moment Q (Stone, IAEA, INDC(NDS)-0833, 2021). A site's number counts its element's sites in the structure's order.", "Spin–orbit coupling is left out, which can move the gradients at and beside Ce. In our tests it moved some heavy elements' by next to nothing, and Bi's in Bi₂Se₃ by over half.", "The remaining notes are on the crystal's structure and ground state.", "The gap in r²SCAN is typically 20 to 30% too narrow, by our tests."], "caution": "Some of these results are doubtful; see the notes after them.", "structure": {"cell": {"a": 6.132, "b": 8.716, "c": 6.204, "beta": 89.9}, "sites": [["Ba", "2e", 0.0078, 0.25, 0.534], ["Sr", "2e", 0.4895, 0.25, 0.0392], ["Ce", "2a", 0, 0, 0], ["Ce", "2d", 0.5, 0, 0.5], ["O", "2e", 0.5803, 0.25, 0.4513], ["O", "2e", 0.8986, 0.25, 0.9853], ["O", "4f", 0.2101, 0.0426, 0.29], ["O", "4f", 0.2946, 0.0555, 0.7952]], "relaxed_in": "r²SCAN", "starting_structure": "a calculated one from the Materials Project"}, "values": {"sites": {"Ba": {"Vzz_1e21_V_per_m2": -6.5, "asymmetry": 0.15, "isotope": "137Ba", "quadrupole_coupling_size_MHz": 37.1, "highest_NQR_line_MHz": 18.6}, "Sr": {"Vzz_1e21_V_per_m2": -6.82, "asymmetry": 0.01, "isotope": "87Sr", "quadrupole_coupling_size_MHz": 50.3, "highest_NQR_line_MHz": 8.38}, "Ce1": {"Vzz_1e21_V_per_m2": -5.47, "asymmetry": 0.62}, "Ce2": {"Vzz_1e21_V_per_m2": -5.79, "asymmetry": 0.56}, "O1": {"Vzz_1e21_V_per_m2": 0.64, "asymmetry": 0.14, "Vzz_axis": "at 84° to its shortest bond (to Ce)", "isotope": "17O", "quadrupole_coupling_size_MHz": 0.394, "highest_NQR_line_MHz": 0.118}, "O2": {"Vzz_1e21_V_per_m2": 0.58, "asymmetry": 0.93, "Vzz_axis": "at 85° to its shortest bond (to Ce)", "isotope": "17O", "quadrupole_coupling_size_MHz": 0.361, "highest_NQR_line_MHz": 0.097}, "O3": {"Vzz_1e21_V_per_m2": 1.36, "asymmetry": 0.05, "Vzz_axis": "at 89° to its shortest bond (to Ce)", "isotope": "17O", "quadrupole_coupling_size_MHz": 0.841, "highest_NQR_line_MHz": 0.252}, "O4": {"Vzz_1e21_V_per_m2": 0.81, "asymmetry": 0.69, "Vzz_axis": "at 82° to its shortest bond (to Ce)", "isotope": "17O", "quadrupole_coupling_size_MHz": 0.501, "highest_NQR_line_MHz": 0.139}}}, "ground_state": {"method": "r²SCAN", "program": "dft", "energy_above_hull_meV_per_atom": 21, "magnetic_order": "none"}, "notes_on_the_results": {"notes": ["By Löwdin's projections, O1's p orbital along the axis of Vzz holds 1.65 electrons, and the two across it 1.61 each on average; O3's p orbital along the axis of Vzz holds 1.64 electrons, and the two across it 1.61 each on average; O4's p orbital along the axis of Vzz holds 1.64 electrons, and the two across it 1.62 each on average. These counts move charge from anions to cations, so they compare only between sites with like neighbours, and to about 0.03 electron. In our tests an imbalance of under 0.2 electron followed the gradient poorly.", "Where the asymmetry is near 1, Vzz's sign and axis say little.", "The remaining notes are on the crystal's structure and ground state.", "Learned potentials relaxed some other structures of this formula and put them higher, and DFT didn't calculate them, so one may still be lower."]}, "run_times": {"this_property": ["r²SCAN single point with electric field gradients (20 atoms, 108 k-points): 25 s on 16 vCPUs (Intel Xeon).", "r²SCAN single point (20 atoms, 108 k-points): 38 s on 16 vCPUs (Intel Xeon).", "Together these used 17 vCPU-minutes."]}}